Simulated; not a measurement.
{"formula": "SrCa5S6", "space_group": "C2/m", "property": "elastic stiffness", "method": {"name": "r²SCAN, from the stresses under strains of about 1% with the atoms relaxed, at 0 K", "program": "dft", "known_error": "In our tests of r²SCAN on semiconductors and insulators without moments, the bulk modulus was typically 6% from the measured one (167 crystals), and the shear modulus 4%, mostly too high (57)."}, "notes": ["The constants are the independent ones, in Voigt's notation, with x along a and y in the plane of a and b.", "The first three moduli are a polycrystal's, as Hill's means of Reuss's and Voigt's bounds, and they give the sound speeds and the Debye temperature. The hydrostatic bulk modulus is a single crystal's, in the limit of zero pressure. The minimum conductivity is Cahill's estimate of what vibrations alone would carry in the same solid fully disordered, at high temperature, and isn't the crystal's.", "An elastically stable crystal can still have unstable vibrations.", "The remaining notes are on the crystal's structure and ground state.", "The gap in r²SCAN is typically 20 to 30% too narrow, by our tests."], "structure": {"cell": {"a": 7.053, "b": 12.215, "c": 7.05, "beta": 109.49}, "sites": [["Sr", "2a", 0, 0, 0], ["Ca", "2d", 0, 0.5, 0.5], ["Ca", "4g", 0, 0.3331, 0], ["Ca", "4h", 0, 0.1664, 0.5], ["S", "4i", 0.2561, 0, 0.7447], ["S", "8j", 0.2446, 0.3294, 0.746]], "relaxed_in": "r²SCAN", "starting_structure": "a calculated one from the Alexandria database"}, "values": {"bulk_modulus_GPa": 59.5, "shear_modulus_GPa": 41.3, "young_modulus_GPa": 101, "poisson_ratio": 0.22, "elastically_stable": true, "elastic_constants_GPa": {"C11": 112, "C12": 30.0, "C13": 36.7, "C22": 112, "C23": 36.6, "C33": 105, "C44": 47.7, "C55": 47.9, "C66": 40.8, "C15": -9.7, "C25": 9.5, "C35": -0.1, "C46": 9.5}, "density_g_per_cm3": 2.79, "hydrostatic_bulk_modulus_GPa": 59.5, "bulk_modulus_bounds_GPa": [59.5, 59.5], "shear_modulus_bounds_GPa": [40.2, 42.3], "universal_anisotropy_index": 0.27, "bulk_over_shear_modulus": 1.44, "young_moduli_along_x_y_z_GPa": [93.6, 93.5, 86.4], "linear_compressibilities_along_x_y_z_per_TPa": [5.59, 5.6, 5.6], "longitudinal_sound_speed_km_per_s": 6.41, "transverse_sound_speed_km_per_s": 3.85, "mean_sound_speed_km_per_s": 4.26, "debye_temperature_K": 440, "minimum_lattice_thermal_conductivity_W_per_m_K": 0.95}, "ground_state": {"method": "r²SCAN", "program": "dft", "energy_above_hull_meV_per_atom": 10, "magnetic_order": "none"}, "run_times": {"this_property": ["r²SCAN relaxation in a fixed cell for the elastic constants, 8 runs (12 atoms, 4×4×4 k-mesh): from 8 s to 12 s (both of those: 3 steps) on 16 vCPUs (AMD EPYC), summing to 82 s."]}}